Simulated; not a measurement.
{"formula": "BaCuScS3", "space_group": "Cmcm", "property": "elastic stiffness", "method": {"name": "r²SCAN, from the stresses under strains of about 1% with the atoms relaxed, at 0 K", "program": "dft", "known_error": "In our tests of r²SCAN on semiconductors and insulators without moments, the bulk modulus was typically 6% from the measured one (167 crystals), and the shear modulus 4%, mostly too high (57)."}, "notes": ["The constants are the independent ones, in Voigt's notation, with x along a and y in the plane of a and b.", "The first three moduli are a polycrystal's, as Hill's means of Reuss's and Voigt's bounds, and they give the sound speeds and the Debye temperature. The hydrostatic bulk modulus is a single crystal's, in the limit of zero pressure. The minimum conductivity is Cahill's estimate of what vibrations alone would carry in the same solid fully disordered, at high temperature, and isn't the crystal's.", "An elastically stable crystal can still have unstable vibrations.", "The remaining notes are on the crystal's structure and ground state.", "r²SCAN puts Cu's and Ag's filled d levels too high, so such a compound's gap is typically 0.6 to 1.1 eV too narrow, and can close."], "structure": {"cell": {"a": 3.894, "b": 13.443, "c": 9.805}, "sites": [["Ba", "4c", 0, 0.256, 0.25], ["Cu", "4c", 0, 0.5329, 0.25], ["Sc", "4a", 0, 0, 0], ["S", "4c", 0, 0.9375, 0.25], ["S", "8f", 0, 0.3732, 0.5544]], "relaxed_in": "r²SCAN", "starting_structure": "a calculated one from the Materials Project"}, "values": {"bulk_modulus_GPa": 65.0, "shear_modulus_GPa": 39.1, "young_modulus_GPa": 97.7, "poisson_ratio": 0.25, "elastically_stable": true, "elastic_constants_GPa": {"C11": 135, "C12": 41.6, "C13": 27.6, "C22": 103, "C23": 36.2, "C33": 139, "C44": 25.0, "C55": 38.8, "C66": 48.3}, "density_g_per_cm3": 4.43, "hydrostatic_bulk_modulus_GPa": 64.8, "bulk_modulus_bounds_GPa": [64.8, 65.3], "shear_modulus_bounds_GPa": [37.6, 40.5], "universal_anisotropy_index": 0.39, "bulk_over_shear_modulus": 1.66, "young_moduli_along_x_y_z_GPa": [117, 84.5, 125], "linear_compressibilities_along_x_y_z_per_TPa": [4.52, 6.23, 4.68], "longitudinal_sound_speed_km_per_s": 5.14, "transverse_sound_speed_km_per_s": 2.97, "mean_sound_speed_km_per_s": 3.3, "debye_temperature_K": 354, "minimum_lattice_thermal_conductivity_W_per_m_K": 0.8}, "ground_state": {"method": "r²SCAN", "program": "dft", "energy_above_hull_meV_per_atom": 0, "magnetic_order": "none"}, "run_times": {"this_property": ["r²SCAN relaxation in a fixed cell for the elastic constants, 7 runs (12 atoms, 96 k-points): from 20 s (2 steps) to 77 s (6 steps) on 16 vCPUs, summing to 4.7 min."]}}